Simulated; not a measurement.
{"formula": "FeAsO4", "space_group": "Pmn2_1", "property": "relaxed structure and formation energy", "method": {"name": "r²SCAN+U (U = 2.5 eV on Fe)", "program": "dft", "known_error": "On oxides and halides with a U in our tests, it missed measured formation enthalpies by 0.03 eV per atom and volumes by 1% on average. Its competing phases and elements may have used any of our builds. Put on one zero, their energies agreed within 0.13 meV per atom in nine of ten, but about one magnetic run in fifty ended in another state."}, "notes": ["A learned potential took the relaxation's first steps, and DFT finished it. No distortion of lower symmetry was looked for, except any that an order of spins or orbitals brings, so the crystal may be unstable against one.", "The hull is built from a list of measured and predicted phases of these elements, in the same method. Most of those were relaxed by a learned potential and then loosely by DFT, which in a few left the potential's cell as it was.", "The energies of the metals with a U, and of O₂, F₂ and Cl₂, each have a shift that is fitted to measured formation enthalpies.", "A label such as O1 counts that element's sites, in the structure's order.", "The formation energy is relative to Fe's fitted energy, black As (not its usual form) and O₂'s fitted energy.", "Its gap is called direct or indirect in the zone of the magnetic cell, which is twice as large as the crystal's primitive cell and folds its bands.", "In our tests on oxides, the gap in r²SCAN with a U missed measured ones by 0.5 eV on average, and was about as often too wide as too narrow.", "r²SCAN+U can choose the wrong magnetic order, or give one to a crystal that really has none."], "caution": "Some of these results are doubtful; see the notes after them.", "values": {"formation_energy_eV_per_atom": -1.491, "energy_above_hull_meV_per_atom": 51, "band_gap_eV": 2.56, "gap_is_direct": false, "least_direct_gap_eV": 2.57, "density_g_per_cm3": 4.85, "volume_Å3_per_atom": 11.11, "magnetic_order": "antiferromagnetic", "kind_of_order_is_decided_in_this_method": true, "net_moment_μB_per_formula_unit": 0.0, "dimensions_of_bonding": 3, "is_polar": true, "nearest_neighbours_Å": {"As–O": 1.65, "Fe–O": 1.96}, "neighbours": {"Fe": "6 O at 1.96 to 2.15 Å [FeO₆ octahedron, angles 74 to 108°]", "As": "4 O (1 at 1.65, 1 at 1.66 and 2 at 1.73 Å) [AsO₄ tetrahedron, angles 96 to 121°]", "O1": "1 As at 1.65 Å and 1 Fe at 1.96 Å (As–O–Fe 157°)", "O2": "1 As at 1.66 Å and 1 Fe at 2.03 Å (As–O–Fe 128°)", "O3": "1 As at 1.73 Å and 2 Fe at 1.99 and 2.15 Å"}, "shortest_distances_of_other_pairs_Å": {"Fe–Fe": 3.76}, "lowest_mixture_of_other_formulas": [{"formula": "Fe4O3(AsO4)2", "space_group": "P-1", "share_of_atoms": 0.708, "formation_energy_eV_per_atom": -1.589, "structure_is_from": "the Materials Project"}, {"formula": "As2O5", "space_group": "P2_12_12_1", "share_of_atoms": 0.292, "formation_energy_eV_per_atom": -1.315, "structure_is_from": "the Materials Project"}], "energy_above_that_mixture_meV_per_atom": 18}, "measured": ["Measured on FeAsO4 (monoclinic, P21/c): density 4.32 g/cm³ (single crystal, specific gravity).", "Measured on FeAsO4 (P21/c): formation enthalpy -899 kJ/mol (298.15 K, calorimetry).", "Measured on FeAsO4 (P21/c): volume 12.36 Å³/atom (diffraction)."], "structure": {"cell": {"a": 5.799, "b": 4.896, "c": 4.697}, "sites": [["Fe", "2a", 0, 0.0486, 0], ["As", "2a", 0, 0.6416, 0.434], ["O", "2a", 0, 0.3301, 0.2977], ["O", "2a", 0, 0.6891, 0.7845], ["O", "4b", 0.2222, 0.8299, 0.2867]], "relaxed_in": "r²SCAN+U (U = 2.5 eV on Fe)", "before_relaxation": {"source": "a calculated one from the Alexandria database", "space_group": "Pmn2_1", "cell": {"a": 5.88, "b": 4.976, "c": 4.767}, "sites": [["Fe", "2a", 0, 0.0475, 0], ["As", "2a", 0, 0.6419, 0.4329], ["O", "2a", 0, 0.3293, 0.2957], ["O", "2a", 0, 0.6911, 0.785], ["O", "4b", 0.2228, 0.8301, 0.2844]]}}, "notes_on_the_results": {"notes": ["Through its 6 O, Fe shares an edge with 1 As, and corners with 4 Fe (Fe–O–Fe 131°) and 4 As. Through its 4 O, As shares an edge with 1 Fe, and corners with 4 Fe.", "The crystal lies 51 meV per atom above another structure of this formula, one from our own calculations in space group Pbcn. That structure has a formation energy of −1.542 eV per atom and 9.9 Å³ per atom, and is listed with 24 atoms in its primitive cell. On its own mesh of k-points, that structure's gap is 2.5 eV in r²SCAN+U (a full calculation may find another magnetic order, and a gap that differs by about 1 eV).", "Another structure of this formula, a measured one (COD 1544550) in space group P2_1/c, lies 49 meV per atom below the crystal.", "Occupations of the d shells' natural orbitals, out of 1 for each spin, with U = 2.5 eV on Fe: Fe, majority 1.00, 0.99 × 4 and minority 0.23, 0.22, 0.11, 0.10, 0.08."]}, "run_times": {"relaxation_and_ground_state": ["The learned potential PET-OMat, first guess at the structure, which DFT may not use (12 atoms): 9 s on 4 vCPUs (AMD EPYC).", "r²SCAN+U single point, 15 runs (spin-polarised): from 8 s (12 atoms, 72 k-points, light settings) to 24 s (24 atoms, 36 k-points, light settings) on 4 vCPUs, summing to 3.2 min.", "r²SCAN+U single point (24 atoms, 144 k-points, spin-polarised): 25 s on 16 vCPUs (Intel Xeon).", "r²SCAN+U relaxation, 2 runs (spin-polarised): 12 s (12 atoms, 72 k-points, 6 steps) and 21 s (24 atoms, 36 k-points, 5 steps) on 16 vCPUs (Intel Xeon).", "r²SCAN+U single point (12 atoms, 72 k-points, light settings): 7 s on 4 vCPUs (AMD EPYC).", "r²SCAN+U single point with band energies, 2 runs (24 atoms, 144 k-points, spin-polarised): 21 s (bands at 28 k-points) and 74 s (bands at 73 k-points) on 16 vCPUs.", "Together these used 55 vCPU-minutes."]}}